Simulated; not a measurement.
{"formula": "Pd4Cu3", "space_group": "R-3m", "property": "Bader charges", "method": {"name": "r²SCAN, with Bader's analysis of the density", "program": "our DFT code", "known_error": "In our tests on over 100 crystals, our DFT code's and VASP's mean charges of an element differed by 0.01 e in the median, and by about 0.3 e at most, in perchlorates, where our DFT code's match a calculation with all the electrons."}, "notes": ["Sites are numbered by element in the order of the structure's list, and are given only where an element's atoms differ by 0.05 e or more.", "A Bader charge is not an oxidation state: in a salt it's usually smaller, and in an alloy it also counts how the atoms share the space.", "Our own script averages the atoms' charges, and gives any maximum of the density on a bond between two like atoms of a non-metal or metalloid to those atoms.", "Electrons between the atoms, as in an electride, count as an atom's unless the density has a maximum there."], "values": {"mean_charges_e": {"Pd": -0.16, "Cu": 0.22}, "charges_of_unlike_sites_e": {"Pd1": -0.12, "Pd2": -0.2}, "mean_basin_volumes_Å3": {"Pd": 15.3, "Cu": 11.5}}, "structure": {"cell": {"a": 4.291, "c": 18.044}, "sites": [["Pd", "6c", 0, 0, 0.1411], ["Pd", "6c", 0, 0, 0.4208], ["Cu", "3a", 0, 0, 0], ["Cu", "6c", 0, 0, 0.2835]], "relaxed_in": "r²SCAN", "starting_structure": "a calculated one from the Alexandria database"}, "ground_state": {"method": "r²SCAN", "program": "our DFT code", "energy_above_hull_meV_per_atom": 94, "magnetic_order": "none"}, "run_times": {"this_property": ["Our DFT code, r²SCAN single point with Bader charges (7 atoms, 1,323 k-points): 51 s on 4 vCPUs (Intel Xeon)."]}}